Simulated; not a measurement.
{"formula": "Tl2CaUSe4", "space_group": "P2/m", "property": "Bader charges", "method": {"name": "r²SCAN+rVV10, with Bader's analysis of the density", "program": "our DFT code", "known_error": "In our tests on over 100 crystals, our DFT code's and VASP's mean charges of an element differed by 0.01 e in the median, and by about 0.3 e at most, in perchlorates, where our DFT code's match a calculation with all the electrons."}, "notes": ["A Bader charge is not an oxidation state: in a salt it's usually smaller, and in an alloy it also counts how the atoms share the space.", "Our own script averages the atoms' charges, and gives any maximum of the density on a bond between two like atoms of a non-metal or metalloid to those atoms.", "The values leave out spin–orbit coupling.", "The remaining notes are on the crystal's structure and ground state.", "A partly filled 5f shell has several states in r²SCAN, and a calculation can end in one that is up to 0.1 eV per atom above the lowest, with another gap and another ranking of the magnetic orders.", "The ground state's moments on uranium are the spins alone, without the orbital moments that spin–orbit coupling brings. The real moments on uranium, and their order, may be quite different, or they may vanish.", "r²SCAN puts the filled 5f levels of uranium too high and the empty ones too low, so the real gap may be much wider than r²SCAN's.", "The ground state's two gaps alone don't show whether spin–orbit coupling has inverted the bands.", "With spin–orbit coupling a gap in r²SCAN+rVV10 is usually too narrow, unless the bands are inverted, so it needn't be nearer the real one than the gap without.", "r²SCAN+rVV10 can choose the wrong magnetic order, or give one to a crystal that really has none."], "values": {"mean_charges_e": {"Tl": 0.56, "Ca": 1.49, "U": 1.96, "Se": -1.14}, "mean_basin_volumes_Å3": {"Tl": 31.1, "Ca": 13.9, "U": 21.1, "Se": 34.3}}, "structure": {"cell": {"a": 7.223, "b": 4.245, "c": 8.016, "beta": 107.58}, "sites": [["Tl", "1a", 0, 0, 0], ["Tl", "1e", 0.5, 0.5, 0], ["Ca", "1f", 0, 0.5, 0.5], ["U", "1g", 0.5, 0, 0.5], ["Se", "2m", 0.2505, 0, 0.7067], ["Se", "2n", 0.2728, 0.5, 0.292]], "relaxed_in": "r²SCAN+rVV10", "starting_structure": "a calculated one from the Alexandria database"}, "ground_state": {"method": "r²SCAN+rVV10", "program": "our DFT code", "energy_above_hull_meV_per_atom": 8, "magnetic_order": "ferromagnetic"}, "run_times": {"this_property": ["Our DFT code, r²SCAN+rVV10 single point with Bader charges (8 atoms, 168 k-points, spin-polarised): 3.4 min on 16 vCPUs (Intel Xeon)."]}}